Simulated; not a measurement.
{"fragment": "AlI2", "formula": "AlI2", "face": "Mo(321)", "about": "Part of a network of reactions for the thermal atomic layer deposition of Mo on itself. The slab was cut from the crystal at rev-vdW-DF2's lattice (a = 3.149 Å), and is 8.2 Å thick, with its lowest 45% of atoms held. It has narrow (110) terraces, between close-packed steps. In rev-vdW-DF2's tests of this slab with Cl, CO and an adatom, a finer k-mesh than the energies' moved an energy of adsorption by up to 0.02 eV (0.9%), a wider cell (where the site was the same) by 0.010 eV (0.5%), and more held layers by 0.007 eV (0.4%), where the percentages are of those energies' mean size.", "method": "Plane-wave PAW DFT. rev-vdW-DF2 made the structures and vibrations, from starts that learned potentials proposed, and r²SCAN+rVV10, optB88-vdW and RPBE are single points on those structures. optB88-vdW is close kin to rev-vdW-DF2, so their agreement shows little, and RPBE has no dispersion, so it binds large fragments too weakly. A star marks what is adsorbed. Each fragment is alone in its cell on a clean face, where a film that grows is crowded and rough. Energies are electronic, with no zero-point energy unless they say so. The slab is Mo99, with its lowest 45 atoms held, in a cell of 1.67 nm² by 25 Å, with a dipole correction. Its k-mesh is 2×2 shifted for structures and 2×2 shifted for energies, which are extrapolated from a Gaussian smearing of 0.2 eV. Each energy had a search for lower electronic states. rev-vdW-DF2's also tested for a magnet, and the other methods have spin only where it found one. Free molecules and solids were relaxed in rev-vdW-DF2 too, in cells and meshes of their own, and each method has one cutoff for them and the slab. Atoms count as bonded within 1.22 times the sum of their covalent radii plus 0.1 Å, and hollows of different stacking aren't told apart. Wavenumbers are with the slab held still, so by the reduced mass the stretch of a bond to one of its atoms is too low, by up to about half where that atom is much the lighter.", "search": "The learned potential PET-MAD relaxed 112 starts, which were made by docking it at random sites. It then tried 64 changes to the lowest. Another learned potential relaxed 144 more starts. DFT relaxed 5 of the proposed structures.", "known_errors": ["Against 9 binding energies of H, O and small molecules on Ru, Rh and Ir, derived from measurements, the mean absolute error was 0.33 eV (29% of the mean size) in rev-vdW-DF2, 0.49 (43%) in r²SCAN+rVV10, 0.33 (29%) in optB88-vdW and 0.29 (25%) in RPBE. In rev-vdW-DF2, all of them were too strong. RPBE's error is mostly that of NH₃ and two alkanes, which it binds too weakly or not at all. In rev-vdW-DF2, 7 differences between them of over 0.2 eV (0.61 on average) were 25% off, and 100% had the right sign. So rev-vdW-DF2 missed our pass mark (0.2 eV and 25%, with differences under 50% off and 85% right in sign). Trends between faces are barely tested. No measured case had a halogen, a precursor or a large ligand, or was on Mo or a compound.", "In all 26 whole reactions that were checked against tabulated enthalpies (of metal halides, carbonyls and RuO₄), all four methods put the way from the gaseous precursor to the film too far uphill, by a mean 1.6 to 1.9 eV a molecule (47% to 57% of the mean size). Their spread doesn't show this error, and how it's shared among the steps is unknown.", "A random 75 early fragments were searched again, about three times as hard and from another seed. In rev-vdW-DF2 that found a state over 0.1 eV lower (3% of a mean formation energy) in 6 of them, by at most 0.8 eV. The larger ones among them had had about 50 to 65 starts on PET-MAD, where later ones have 112."], "first_starts_that_became_something_else_on_PET-MAD": {"Al* + 2 I*": 55, "AlI* + I*": 50}, "formation_energy_eV": {"reaction": "Al(solid) + 2 HI(g) → AlI2* + H2(g)", "rev-vdW-DF2": -4.51, "r²SCAN+rVV10": -4.84, "optB88-vdW": -4.64, "RPBE": -3.71, "range": "1.13 eV, 26% of their mean size (0.33 eV without RPBE)", "signs": "agree"}, "in_rev-vdW-DF2": {"bonded": "Al to 3 Mo; I to 3 Mo", "bonds_to_the_slab_Å": {"Al1–Mo(s)": [2.59, 2.72, 2.91], "I3–Mo(s)": [2.81, 2.91, 3.02]}, "own_bonds_Å": {"Al1–I2": 2.52}, "bader_charge_e": -0.17, "bader_charges_e": {"Al1": 0.98, "I2": -0.71, "I3": -0.43}, "work_function_eV": {"clean": 4.46, "with_it": 4.69}, "d_band_centre_of_the_bonded_atoms_when_clean_eV": -0.17, "largest_move_of_a_slab_atom_Å": 0.13, "wavenumbers_cm-1": "17 24 35 53 77 95 119 130 399", "structure_Å": "Al1 0.00 0.00 1.71; I2 0.33 -0.96 4.01; I3 2.58 1.96 2.08; Mo(s) 0.20 -0.60 -0.80; Mo(s) -1.84 1.10 0.04; Mo(s) 0.50 2.37 0.08; Mo(s) 2.56 0.77 -0.69; Mo(s) 3.00 3.81 -0.01"}, "doubts": ["Some of these results are doubtful; see the notes after them."], "notes_on_the_results": {"doubts": ["In DFT 4 of its 5 starts didn't stay whole, and the lowest of those became AlI* + I*, so this minimum may be a high and short-lived one, whose energy is no guide to how strongly the face binds it."]}, "run_times": ["a search for a fragment's poses with the learned potential PET-MAD (102 atoms): 394 s on 16 vCPUs (AMD EPYC).", "relaxations with a learned potential, and not DFT (102 atoms): 16 s on one shared H100.", "rev-vdW-DF2 relaxation of a slab, 6 runs (99 to 102 atoms): 82 to 1,214 s each on 16 vCPUs (AMD EPYC, Intel Xeon).", "rev-vdW-DF2 single point on a slab, with a search for lower electronic states, 3 runs (99 to 102 atoms): 57 to 1,589 s each on 16 vCPUs (AMD EPYC, Intel Xeon).", "r²SCAN+rVV10 single point on a slab, with a search for lower electronic states, 2 runs (99 to 102 atoms): 197 to 306 s each on 16 vCPUs (AMD EPYC).", "optB88-vdW single point on a slab, with a search for lower electronic states, 2 runs (99 to 102 atoms): 59 to 90 s each on 16 vCPUs (AMD EPYC).", "RPBE single point on a slab, with a search for lower electronic states, 2 runs (99 to 102 atoms): 47 to 51 s each on 16 vCPUs (AMD EPYC).", "rev-vdW-DF2 force constants of an adsorbate by finite differences in the DFT code (102 atoms): 609 s on 16 vCPUs (AMD EPYC)."]}